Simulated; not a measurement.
{"material": "amorphous SiO₂/largely crystalline HfO₂ with an oxide layer of 50% Dy and 50% W", "family": "dipole layers between amorphous silica and largely crystalline hafnia", "design": {"dopant": "Dy", "codopant": "W", "share": 50}, "added_cations_1e14_per_cm2": {"Dy": 3.63, "W": 3.63}, "method": "Learned potentials made this structure. NEP89 quenched the two films, and PET-MAD relaxed them, and then, with every mass set to 25 u, melted the middle of the stack at 5000 K, held it at 3200 K for 4.5 ps, cooled it to 1400 K in 9 ps and then to 100 K, and relaxed it. r²SCAN in our DFT code at 500 eV (PAW, Γ point, dipole correction) then relaxed it for up to 12 steps, towards 0.12 eV/Å. Atoms tagged 0 stayed where the potentials put them, and those tagged 2 moved as one body. The undoped stacks' and crystalline oxides' values were calculated beforehand in our DFT code, with the same PAW files. A threshold shift is the vacuum step of a blank, which is the same stack with a layer of HfO₂, less this stack's. The learned potential is poor for open 4f shells, so it melted Y in place of Dy, and only the DFT relaxation tells the two apart. There Dy is trivalent, with its 4f electrons held in the core, so their levels are left out of the gap.", "check_against_measurements": "This method missed its check: for six elements, differences between mean shifts were 0.32 V off, where 0.25 was allowed and predicting no change gives 0.44. That supports a large change's direction, and not its size. The other quantities are unchecked. Measured with Dy alone, in other stacks: about −0.25 V from a 1 nm cap, of which an unknown share reached the interface (Van Elshocht et al., Journal of Vacuum Science and Technology B 27, 209, 2009). No measured shift was compared for W.", "limits": "There is no silicon channel, gate metal or fixed charge, and the layer was put at the interface by hand. The potentials have no explicit long-range electrostatics. PET-MAD's energies favour large dipoles more than r²SCAN's do, so it probably exaggerates differences between layers. The slab's free faces can set its gap. The melt's height is fixed by an assumed volume for each oxide, which the added thickness mostly repeats.", "note": "This is one small glass. Its step scatters from glass to glass by 0.6 to 1.2 V, depending on the layer, so only the mean of many is a prediction. A state's shares are as our DFT code divides it among the atoms, and another division would give other shares.", "caution": "Some of these results are doubtful; see the notes after them.", "zero_of_the_shifts": "The blank only adds HfO₂ to HfO₂, which should shift nothing, yet its vacuum step lies 0.26 ± 0.05 V from that of the stack with no layer, for an unknown cause. So the zero of these shifts is unsure by about that much, and those from the blank were mostly more negative than the measured ones.", "threshold_shift_of_all_cells_V": {"mean": -0.297, "standard_error": 0.073, "cells": 128, "mean_from_the_stack_with_no_layer": -0.032}, "r2SCAN": {"vacuum_step_hafnia_less_silica_eV": -1.877, "slab_gap_eV": 2.858, "highest_filled_state_shares": {"O": 0.95, "Si": 0.02, "Hf": 0.01, "Dy": 0.02, "W": 0.0}, "lowest_empty_state_shares": {"O": 0.39, "Si": 0.0, "Hf": 0.05, "Dy": 0.01, "W": 0.55}, "threshold_shift_V": 0.2, "largest_force_left_eV_per_angstrom": 1.166, "dopants": {"Dy": {"effective_coordination_number": 4.97, "oxygen_bond_angstrom": 2.233, "share_of_its_oxygens_on_Si": 0.33, "share_of_its_oxygens_on_Hf": 0.43}, "W": {"effective_coordination_number": 4.48, "oxygen_bond_angstrom": 1.829, "share_of_its_oxygens_on_Si": 0.21, "share_of_its_oxygens_on_Hf": 0.47}}, "Si_O_Si_bridges": 42, "oxygens_on_one_Si": 12, "O_O_bonds": 0}, "structure_from_the_learned_potentials": {"cell_angstrom": [10.5, 10.5, 30.0], "elements": "O O O O Si O O Si Si Si O O Si O O O O Si Si O O O O O Si Si O Si O O O O O Si Si Si O Si Si Si Si O O O O O O Si O O O O O O O O O O Si Si Si O O Si O O Si O O O Si O O O Hf O O Hf O O O Hf O O Hf O Hf Hf O O O O Hf Hf Hf O O O Hf Hf O O O O O O O Hf Hf Hf Hf O O Hf Hf O O O O Hf O O Hf Hf O Hf O Hf O O O Hf O O O O O O Hf O O O O O O O O O Dy Dy O O O W O O O W Dy W O O W O O O O O Dy O", "tags": "01001011111001110110111010011010100000000111001001101010000100000110111021211212122221222112111221122222221111111222111112112112121212122222121111111111111111111111111111", "positions_angstrom": [[6.782, 2.084, 7.496], [9.732, 6.546, 10.328], [2.41, 1.189, 8.293], [6.141, 0.869, 5.256], [1.351, 4.746, 12.298], [6.708, 7.78, 6.525], [5.604, 7.604, 11.673], [10.122, 0.168, 15.748], [10.377, 5.137, 9.806], [6.82, 8.622, 12.024], [5.614, 4.86, 11.836], [4.824, 8.987, 5.377], [7.979, 6.825, 6.943], [5.133, 2.09, 11.982], [4.603, 6.205, 9.803], [1.243, 4.958, 10.662], [10.348, 5.186, 8.178], [2.408, 0.373, 9.788], [8.358, 7.245, 9.865], [9.706, 1.882, 7.899], [1.359, 0.9, 10.862], [7.885, 5.496, 13.719], [7.175, 6.158, 10.129], [5.014, 4.557, 7.693], [5.249, 0.646, 11.196], [10.426, 5.354, 6.563], [1.465, 5.712, 6.111], [8.618, 2.68, 10.837], [2.156, 9.34, 9.3], [2.702, 5.34, 8.388], [9.491, 3.844, 10.195], [10.083, 3.88, 6.006], [10.269, 3.703, 15.062], [9.359, 0.531, 8.733], [7.016, 2.098, 5.883], [4.957, 0.007, 5.984], [5.346, 5.989, 5.435], [6.513, 0.741, 8.353], [1.21, 9.049, 8.017], [5.143, 7.518, 6.044], [9.977, 2.309, 6.352], [7.945, 8.524, 10.817], [7.51, 6.94, 15.853], [8.765, 2.727, 12.52], [9.336, 6.486, 6.067], [7.905, 10.429, 8.372], [3.76, 0.219, 10.763], [2.366, 6.455, 7.262], [0.948, 1.643, 6.017], [6.113, 10.093, 12.074], [6.023, 0.952, 9.836], [7.331, 5.355, 7.132], [3.019, 8.008, 15.946], [8.602, 1.874, 5.543], [4.391, 3.595, 9.961], [1.222, 7.476, 7.807], [6.362, 3.542, 5.483], [3.753, 7.246, 6.908], [2.174, 0.802, 6.697], [5.758, 6.208, 10.914], [5.979, 4.816, 6.413], [10.334, 9.829, 8.292], [5.356, 10.391, 7.582], [4.13, 4.898, 9.01], [1.809, 9.721, 6.669], [1.838, 3.272, 12.719], [5.562, 3.402, 11.103], [3.577, 0.885, 5.877], [9.062, 1.223, 10.236], [7.074, 3.121, 10.582], [6.982, 6.772, 14.364], [8.545, 7.534, 8.262], [7.66, 5.67, 22.917], [9.362, 4.345, 20.807], [2.408, 6.789, 23.214], [7.276, 4.698, 19.656], [7.762, 3.322, 15.2], [9.41, 1.538, 23.215], [5.894, 9.567, 20.521], [7.657, 8.196, 22.725], [8.989, 4.417, 17.586], [4.158, 4.206, 24.314], [4.15, 2.949, 22.731], [5.908, 8.162, 24.677], [2.407, 1.541, 23.215], [10.264, 4.891, 12.832], [5.91, 6.788, 23.209], [4.157, 9.455, 24.312], [2.41, 5.355, 24.744], [9.392, 1.78, 20.982], [2.378, 1.738, 21.087], [0.655, 8.196, 22.728], [7.661, 8.612, 20.49], [2.288, 0.727, 19.239], [4.05, 3.022, 20.658], [5.911, 5.354, 24.737], [0.656, 2.947, 22.733], [5.893, 2.194, 21.046], [7.247, 3.401, 17.131], [5.909, 1.538, 23.214], [9.409, 2.911, 24.685], [2.406, 8.163, 24.683], [5.908, 0.102, 24.74], [2.409, 0.104, 24.741], [4.158, 0.424, 22.922], [7.658, 2.946, 22.73], [1.573, 7.519, 18.662], [9.115, 5.682, 19.218], [7.718, 2.992, 20.603], [0.597, 3.362, 20.675], [4.315, 8.435, 20.67], [2.342, 7.084, 21.082], [0.643, 4.958, 19.083], [0.658, 9.451, 24.312], [7.659, 9.451, 24.31], [9.409, 0.101, 24.742], [4.002, 4.047, 15.288], [9.441, 9.649, 20.849], [5.932, 7.018, 21.068], [9.428, 0.641, 19.153], [8.69, 9.981, 15.658], [7.659, 0.421, 22.923], [2.601, 5.75, 19.504], [5.824, 5.997, 19.059], [9.407, 8.159, 24.68], [0.684, 8.56, 20.568], [4.492, 4.832, 19.994], [7.66, 4.204, 24.31], [5.483, 9.452, 16.174], [9.407, 5.354, 24.739], [0.332, 0.731, 14.44], [0.659, 4.203, 24.317], [2.33, 4.304, 20.916], [5.907, 2.914, 24.682], [3.7, 2.206, 18.879], [0.659, 0.42, 22.922], [0.66, 5.668, 22.923], [2.407, 2.913, 24.687], [9.41, 6.787, 23.21], [4.15, 8.198, 22.728], [7.936, 2.163, 18.743], [4.157, 5.672, 22.922], [0.621, 9.994, 19.028], [9.623, 7.113, 20.701], [2.277, 5.872, 12.96], [0.72, 2.152, 19.069], [3.152, 10.307, 17.581], [2.98, 4.659, 17.746], [7.532, 8.767, 16.875], [1.809, 1.228, 12.966], [2.449, 2.307, 16.55], [7.398, 8.099, 13.438], [5.406, 6.537, 14.298], [8.969, 4.008, 13.876], [0.608, 9.263, 16.197], [2.652, 9.631, 20.477], [9.698, 7.285, 17.607], [3.917, 3.271, 16.874], [3.408, 6.065, 14.684], [3.742, 9.657, 16.023], [10.08, 1.202, 17.038], [4.191, 7.239, 19.011], [0.817, 7.636, 16.997], [1.192, 6.191, 16.059], [5.789, 4.761, 17.436], [5.455, 2.272, 16.854], [3.31, 0.081, 14.575], [7.487, 7.212, 18.926], [0.501, 3.439, 17.128], [8.025, 9.797, 18.778]]}, "structure_after_r2SCAN": {"cell_angstrom": [10.5, 10.5, 30.0], "elements": "O O O O Si O O Si Si Si O O Si O O O O Si Si O O O O O Si Si O Si O O O O O Si Si Si O Si Si Si Si O O O O O O Si O O O O O O O O O O Si Si Si O O Si O O Si O O O Si O O O Hf O O Hf O O O Hf O O Hf O Hf Hf O O O O Hf Hf Hf O O O Hf Hf O O O O O O O Hf Hf Hf Hf O O Hf Hf O O O O Hf O O Hf Hf O Hf O Hf O O O Hf O O O O O O Hf O O O O O O O O O Dy Dy O O O W O O O W Dy W O O W O O O O O Dy O", "tags": "01001011111001110110111010011010100000000111001001101010000100000110111021211212122221222112111221122222221111111222111112112112121212122222121111111111111111111111111111", "positions_angstrom": [[6.782, 2.084, 7.496], [9.763, 6.575, 10.308], [2.41, 1.189, 8.293], [6.141, 0.869, 5.256], [1.498, 5.139, 12.115], [6.708, 7.78, 6.525], [5.685, 7.577, 11.715], [10.576, 0.455, 15.155], [10.383, 5.165, 9.772], [6.872, 8.615, 12.102], [5.664, 4.838, 11.818], [4.824, 8.987, 5.377], [7.979, 6.825, 6.943], [5.089, 2.076, 11.959], [4.616, 6.195, 9.824], [1.309, 5.0, 10.498], [10.348, 5.186, 8.178], [2.429, 0.419, 9.779], [8.379, 7.258, 9.873], [9.706, 1.882, 7.899], [1.514, 1.211, 10.804], [8.107, 5.691, 13.872], [7.201, 6.161, 10.113], [5.014, 4.557, 7.693], [5.274, 0.605, 11.202], [10.426, 5.354, 6.563], [1.465, 5.712, 6.111], [8.674, 2.69, 10.771], [2.102, 9.384, 9.339], [2.702, 5.34, 8.388], [9.48, 3.878, 10.107], [10.083, 3.88, 6.006], [10.623, 3.762, 14.639], [9.359, 0.531, 8.733], [7.016, 2.098, 5.883], [4.957, 0.007, 5.984], [5.346, 5.989, 5.435], [6.513, 0.741, 8.353], [1.21, 9.049, 8.017], [5.143, 7.518, 6.044], [9.977, 2.309, 6.352], [8.003, 8.491, 10.908], [7.121, 6.985, 16.057], [8.969, 2.831, 12.395], [9.336, 6.486, 6.067], [7.905, 10.429, 8.372], [3.782, 0.185, 10.773], [2.366, 6.455, 7.262], [0.948, 1.643, 6.017], [6.157, 10.084, 12.095], [6.031, 0.937, 9.843], [7.331, 5.355, 7.132], [3.292, 8.076, 15.418], [8.602, 1.874, 5.543], [4.402, 3.586, 9.957], [1.222, 7.476, 7.807], [6.362, 3.542, 5.483], [3.753, 7.246, 6.908], [2.174, 0.802, 6.697], [5.795, 6.199, 10.912], [5.979, 4.816, 6.413], [10.334, 9.829, 8.292], [5.356, 10.391, 7.582], [4.13, 4.898, 9.01], [1.809, 9.721, 6.669], [2.206, 3.83, 12.752], [5.586, 3.384, 11.082], [3.577, 0.885, 5.877], [9.101, 1.216, 10.229], [7.099, 3.071, 10.598], [6.943, 6.739, 14.421], [8.545, 7.534, 8.262], [8.178, 6.193, 22.192], [9.785, 4.848, 20.098], [2.926, 7.312, 22.489], [7.681, 5.015, 18.688], [8.106, 3.301, 14.883], [9.928, 2.061, 22.49], [6.394, 10.024, 19.761], [8.175, 8.72, 22.0], [9.493, 4.723, 16.958], [4.676, 4.729, 23.589], [4.668, 3.472, 22.006], [6.426, 8.685, 23.952], [2.925, 2.064, 22.49], [10.386, 5.194, 12.593], [6.428, 7.311, 22.484], [4.675, 9.978, 23.587], [2.928, 5.878, 24.019], [9.905, 2.287, 20.326], [2.873, 2.276, 20.349], [1.173, 8.719, 22.003], [8.126, 9.029, 19.796], [2.801, 1.245, 18.462], [4.568, 3.584, 19.97], [6.429, 5.877, 24.013], [1.174, 3.47, 22.008], [6.4, 2.728, 20.388], [7.668, 3.638, 16.75], [6.427, 2.061, 22.489], [9.927, 3.434, 23.961], [2.924, 8.686, 23.958], [6.426, 0.625, 24.016], [2.927, 0.627, 24.017], [4.676, 0.946, 22.197], [8.176, 3.469, 22.005], [1.946, 7.911, 17.935], [9.572, 6.109, 18.495], [8.22, 3.471, 19.935], [1.08, 3.868, 19.977], [4.823, 8.873, 19.895], [2.895, 7.547, 20.32], [1.114, 5.416, 18.417], [1.176, 9.974, 23.588], [8.177, 9.974, 23.586], [9.927, 0.624, 24.017], [4.272, 3.788, 14.63], [9.928, 10.102, 20.149], [6.417, 7.492, 20.328], [9.921, 1.01, 18.505], [9.221, 10.158, 14.89], [8.177, 0.944, 22.199], [3.122, 6.19, 18.717], [6.318, 6.449, 17.979], [9.925, 8.682, 23.955], [1.22, 9.033, 19.851], [4.99, 5.352, 19.126], [8.178, 4.727, 23.586], [5.887, 9.535, 15.571], [9.925, 5.876, 24.015], [0.826, 1.158, 13.954], [1.177, 4.726, 23.592], [2.845, 4.81, 20.175], [6.425, 3.437, 23.957], [4.426, 2.562, 18.312], [1.177, 0.943, 22.198], [1.178, 6.191, 22.199], [2.925, 3.436, 23.962], [9.928, 7.31, 22.486], [4.668, 8.721, 22.003], [8.35, 2.424, 18.207], [4.675, 6.195, 22.198], [1.163, 10.458, 18.369], [10.176, 7.565, 19.974], [2.337, 6.412, 12.596], [1.149, 2.622, 18.416], [3.741, 10.441, 17.082], [3.302, 4.93, 16.908], [8.029, 9.099, 16.216], [2.393, 1.7, 12.697], [2.89, 2.346, 16.422], [7.36, 8.158, 13.608], [5.435, 6.39, 14.151], [9.23, 4.164, 13.651], [1.137, 9.596, 15.529], [3.184, 10.116, 19.762], [10.04, 7.745, 16.75], [4.475, 3.349, 16.328], [3.431, 5.875, 14.338], [4.138, 9.71, 15.514], [10.425, 1.4, 16.48], [4.702, 7.69, 18.172], [1.244, 7.935, 16.266], [1.402, 6.32, 15.498], [5.94, 4.749, 16.778], [5.976, 2.341, 16.267], [3.708, 0.233, 14.148], [8.025, 7.587, 18.33], [1.13, 3.946, 16.576], [8.535, 10.141, 18.038]]}, "notes_on_the_results": {"known_limit": "Where our DFT code holds a lanthanide's 4f shell in the core, it uses pslibrary's PAW files with an added f projector. That projector was set by agreement with VASP, so a repeat in VASP isn't wholly independent. "}, "run_times": ["melt and quench of 2 cells with the learned potential PET-MAD, 64 runs (170 atoms): 2,054 to 5,430 s each on 4 vCPUs (AMD EPYC, Intel Xeon).", "r²SCAN relaxation in our DFT code, 128 runs (170 atoms): 115 to 960 s each on 16 vCPUs (AMD EPYC, Intel Xeon).", "HSE06 single point in our DFT code, 4 runs (170 atoms): 704 to 1,156 s each on 16 vCPUs (AMD EPYC, Intel Xeon)."]}